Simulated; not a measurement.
{"film": "amorphous In–Ga–Zn oxide (In:Ga:Zn = 2:1:3)", "defect": "one added H", "method": "Plane-wave PAW DFT in VASP 6.6.1, with the potentials In_d, Ga_d_GW, Zn, O and H, at 450 eV, in a periodic amorphous cell of about 72 metal atoms, made self-consistent at the one k-point (¼, ¼, ¼). Each run begins with a rough one in PBEsol, which in a charged cell gives a BRMIX warning, as it starts from neutral atoms. Every run is a single point at a structure that r²SCAN relaxed in our DFT code, in a cell that a learned potential had quenched. A defect's structure is a minimum from a search about one site. It needn't be the lowest there, nor its charge the stable one. The cell has one defect for about 100 O, and a uniform background cancels any charge. Its O are matched to the perfect film's by the least movement, which also names any vacant site, and a distance from the defect is from the nearest of that site and its H. r²SCAN and LAK are meta-GGAs, and HSE06 is a screened hybrid. A quadrupole coupling, as NMR sees it, is C_Q = eQV_zz/h, where V_zz is the largest principal value in size of the electric field gradient at the nucleus, with the atoms at rest and no spin. η is that tensor's asymmetry, from 0 to 1, and near 1 the sign of C_Q means little. Q is 2.85783 for ²H, −25.58 for ¹⁷O, 772 for ¹¹⁵In, 107 for ⁷¹Ga and 122 for ⁶⁷Zn, in mb (Pyykkö, Mol. Phys. 116, 1328, 2018), the last good to 8%. The cores are frozen, so their polarisation is left out. The atoms described are any H, any hydroxyl's O, the nearest metal to any H on metal and, where electrons are trapped, the nearby metal or pair of metals whose spheres gain most s electrons in r²SCAN. Beside an H, those must also match the metals that hold the electrons in our DFT code. If that leaves no O or no metal, the most changed one is added, which is that within 4 Å whose 1s level the defect moves most, up or down. In, Ga and Zn count as bonded to O within 2.65, 2.35 and 2.5 Å, and to H within 2.45, 2.2 and 2.25, and H to O within 1.3.", "film's_making": "The film is modelled by 7 cubic, periodic and stoichiometric cells of 162 atoms, with no surface and no hydrogen of their own. A learned potential cooled each from a melt, at 10 K/ps from 1,900 to 700 K, at no pressure. 3 more of this film's cells were dropped for beginning to crystallise. r²SCAN relaxed the cells to zero pressure, though a cube keeps a shear stress of about 1 GPa, and aged them: it put a vacancy (neutral, and +2) or a proton at each O, or a hydride beside each metal atom, relaxed, undid that and relaxed again, and kept any form that was over 0.04 eV lower with no O–O or metal–metal bond. A wider search can still find lower ones. A sputtered or ALD film isn't made so, and its structure may differ.", "known_errors": "Against PySCF's r²SCAN with all electrons in 11 small molecules, the gradients at In, Ga and Zn were on average 10 to 12% too small with the usual potentials, and 2 to 4% with semicore ones, which free the next s and p shells. With either they were about 4% too small at O, and 3% too large at H. In four cells of amorphous InGaZnO₄, semicore potentials raised In's by 10%, Ga's by 9% and Zn's by 4%. No value here is corrected for that. In five defects' cells with the usual potentials, a cutoff of 600 eV or four k-points moved an element's in r²SCAN by under 1% on average. No larger cell was tried, and no second code has repeated a film.", "lab_check": "Against seven measured couplings of Zn, Ga and O in crystalline oxides and hydroxides, r²SCAN's median miss was 20%, which misses our bar of 15%, LAK's 20% and HSE06's 18%. r²SCAN's were 20 to 26% too small at three Ga, 43% at the one Zn, and up to 17% too large at three O. With semicore potentials, which we tried afterwards, its median miss was 18%. We found none at In or H, or in a film.", "series": "Quadrupole couplings: added H atoms in amorphous In–Ga–Zn oxide (In:Ga:Zn = 2:1:3)", "cell": {"name": "cell 5, site 154", "atoms_with_no_defect": "In24 Ga12 Zn36 O90", "side_Å": 12.71, "film's_density_g/cm³": 6.06}, "charge": "−1", "hydrogen_is": "H on metal", "atoms_within_4_Å_of_the_defect_or_described_below,_by_their_numbers_in_this_cell,_xyz_in_Å": "H 162: 0.00 0.00 0.00; Zn 46: -0.12 0.35 1.63; Zn 52: 0.50 1.40 -0.79; Zn 59: -2.45 -0.39 0.51; O 110: -1.61 -2.01 -0.09; Zn 58: 0.31 -2.64 -0.30; O 154: 1.56 -0.29 -2.17; O 77: -1.93 0.94 1.78; O 141: -0.63 1.26 -2.44; O 142: 2.04 -1.90 0.54; O 96: 2.47 1.60 -0.25; O 119: -0.18 2.94 0.41; O 138: 1.60 0.75 2.39; O 102: 0.02 -1.47 2.65; In 4: -0.27 -0.90 -2.89; In 1: 3.12 -0.50 -0.76; O 161: -3.08 0.22 -1.28; Zn 36: -2.41 1.98 -1.87; In 10: 2.17 -1.31 2.61; Zn 62: -2.18 2.75 1.04; O 81: 0.37 -2.92 -2.27; In 8: -1.48 -2.97 2.00; Zn 54: 2.85 2.06 1.64", "about_this_form": ["This form came from a search for H on metal, which usually isn't the lowest at this charge: in r²SCAN a hydroxyl beside a metal–metal bond is often lower.", "The film doesn't go back once this defect is undone, so its changes include a lasting rearrangement."], "nuclei": [{"nucleus": "²H of atom 162", "is": "an H on metal", "neighbours_(and_how_many_O_each_metal_has)": "Zn at 1.67 Å (3 O), Zn at 1.69 Å (4 O); nearest O at 2.57 and 2.69 Å", "C_Q_MHz": {"r²SCAN": 0.045, "LAK": 0.046, "HSE06": 0.047}, "η": {"r²SCAN": 0.89, "LAK": 0.9, "HSE06": 0.9}}, {"nucleus": "¹⁷O of atom 81", "is": "the most changed O within 4 Å", "neighbours_(and_how_many_O_each_metal_has)": "Zn at 1.99 Å (4 O), Zn at 2.04 Å (4 O), Zn at 2.06 Å (4 O), In at 2.21 Å (5 O)", "from_the_defect_Å": 3.72, "in_the_perfect_film": "Zn at 1.97 Å (4 O), Zn at 1.97 Å (4 O), Zn at 2.00 Å (4 O), In at 2.28 Å (6 O)", "moved_from_there_Å": 0.18, "in_the_perfect_film_in_r²SCAN": {"C_Q_MHz": -1.27, "η": 0.13}, "C_Q_MHz": {"r²SCAN": -0.91, "LAK": -0.91, "HSE06": -1.0}, "η": {"r²SCAN": 0.56, "LAK": 0.45, "HSE06": 0.58}}, {"nucleus": "⁶⁷Zn of atom 46", "is": "the nearest metal to an H on metal", "neighbours": "O at 1.91, 1.92 and 2.09 Å; H at 1.67 Å; nearest metal Zn at 2.69 Å", "from_the_defect_Å": 1.67, "in_the_perfect_film": "O at 1.85, 1.99, 2.02 and 2.08 Å; nearest metal Ga at 2.76 Å", "moved_from_there_Å": 0.56, "in_the_perfect_film_in_r²SCAN": {"C_Q_MHz": -29.4, "η": 0.46}, "C_Q_MHz": {"r²SCAN": -25.0, "LAK": -25.0, "HSE06": -25.8}, "η": {"r²SCAN": 0.92, "LAK": 0.96, "HSE06": 0.93}}], "other_atoms_within_4_Å": {"columns": "the atom (and its neighbours), its distance from the defect in Å, C_Q in MHz in the perfect film in r²SCAN, the same here in r²SCAN, LAK and HSE06, and η here in r²SCAN", "rows": ["Zn 52 (4 O and 1 H, was 5 O) 1.69 17.6 -10.7 -10.8 -10.9 0.47", "Zn 59 (4 O, was 5 O) 2.53 12.0 29.9 30.5 30.5 0.76", "O 110 (In2Zn2) 2.57 -3.38 2.92 2.81 2.96 0.65", "Zn 58 (4 O) 2.68 19.7 15.7 16.1 16.0 0.58", "O 154 (In3Zn) 2.69 2.62 3.55 3.31 3.80 0.28", "O 77 (InZn3, was Zn4) 2.79 1.85 2.64 2.52 2.72 0.76", "O 141 (InGaZn2) 2.82 -1.95 1.84 1.72 1.95 0.35", "O 142 (In2Zn2) 2.83 -2.84 -2.44 2.33 2.54 0.99", "O 96 (InZn3) 2.95 3.46 3.33 3.22 3.39 0.49", "O 119 (Zn4) 2.97 -2.76 -2.80 -2.67 -2.88 0.27", "O 138 (In2Zn2) 2.98 3.29 2.40 2.31 2.50 0.41", "O 102 (In2GaZn) 3.03 2.76 2.02 1.88 2.15 0.63", "In 4 (5 O, was 6 O) 3.04 -183 -291 -290 -306 0.81", "In 1 (6 O) 3.25 124 106 105 109 0.69", "O 161 (InZn3) 3.34 -2.92 -2.95 -2.81 -3.10 0.87", "Zn 36 (4 O) 3.63 12.3 -12.4 -12.7 -13.1 0.62", "In 10 (5 O, was 4 O) 3.63 -275 -256 -253 -273 0.87", "Zn 62 (4 O) 3.65 31.6 36.6 37.1 37.0 0.30", "In 8 (6 O, was 5 O) 3.88 160 -158 -159 -166 0.98", "Zn 54 (4 O) 3.88 19.5 20.1 20.5 20.5 0.51"]}, "run_times": ["r²SCAN ground state, with core levels and field gradients, in VASP, 2 runs (162 to 163 atoms): 600 to 691 s each on 16 vCPUs (AMD EPYC).", "LAK ground state, with core levels and field gradients, in VASP (163 atoms): 1,291 s on 16 vCPUs (AMD EPYC).", "HSE06 ground state, with core levels and field gradients, in VASP (163 atoms): 3,694 s on 16 vCPUs (AMD EPYC)."]}